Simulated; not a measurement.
{"formula": "La3NiC4", "space_group": "C2/m", "property": "plasma frequency and Fermi velocity", "method": {"name": "r²SCAN", "program": "The DFT code and BoltzTraP2 26.3.1", "known_error": "In our tests on 28 metals, its plasma frequencies missed the measured ones by 13% in the median and were mostly too high, most of all in the magnets Fe and FeSn, at 1.7 and 2.6 times the measured."}, "notes": ["BoltzTraP2 interpolated the bands from 2053 irreducible k-points. The sums over the Fermi surface are at 300 K, without spin–orbit coupling. The plasma frequency is Drude's, unscreened. All electrons are taken to have one mean free path λ, which isn't calculated. Correlations that make electrons heavier are left out."], "values": {"plasma_frequency_eV": 3.24, "rms_fermi_velocity_1e5_m_per_s": 3.52, "resistivity_times_mean_free_path_1e-16_ohm_m2": 18.2, "lowest_plasma_frequency_eV": 2.72, "highest_plasma_frequency_eV": 3.94, "resistivity_times_mean_free_path_along_best_axis_1e-16_ohm_m2": 13.3, "resistivity_times_mean_free_path_along_worst_axis_1e-16_ohm_m2": 22.7}, "structure": {"cell": {"a": 16.41, "b": 3.868, "c": 4.416, "beta": 99.54}, "sites": [["La", "2a", 0, 0, 0], ["La", "4i", 0.1759, 0, 0.7111], ["Ni", "2d", 0, 0.5, 0.5], ["C", "4i", 0.337, 0, 0.7785], ["C", "4i", 0.406, 0, 0.6575]], "relaxed_in": "r²SCAN", "starting_structure": "a calculated one from the Open Quantum Materials Database"}, "ground_state": {"method": "r²SCAN", "program": "dft", "energy_above_hull_meV_per_atom": 6, "magnetic_order": "none"}, "notes_on_the_results": {"notes": ["The plasma frequency is 3.94 eV at 13° from a, 2.91 at 13° from the normal to the ab plane and 2.72 along b, with a root mean square of 3.24. On their own k-mesh, these sums have 0.56 states per eV and atom at the Fermi level.", "The resistivity times λ is 13.3 × 10⁻¹⁶ Ω m² at 13° from a, 22.1 at 13° from the normal to the ab plane and 22.7 along b, with a harmonic mean of 18.2.", "The remaining notes are on the crystal's structure and ground state.", "The crystal's relaxation began in space group P-1 with 8 atoms in the primitive cell, and ended within 0.03 Å of the higher symmetry of space group C2/m."]}, "run_times": {"this_property": ["r²SCAN single point with band energies, 5 runs (8 atoms, 320 k-points): from 14 s (bands at 320 k-points) to 31 s (bands at 2,053 k-points) on 16 vCPUs (AMD EPYC), summing to 89 s.", "BoltzTraP2, band interpolation and Boltzmann transport, 3 runs (8 atoms, 4 bands): from 3 s (271 irreducible k-points) to 16 s (2,053 irreducible k-points) on 4 vCPUs, summing to 24 s.", "Together these used 25 vCPU-minutes."]}}